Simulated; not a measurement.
{"formula": "Na3Ti2VO6", "space_group": "P-1", "property": "effective masses", "method": {"name": "r²SCAN+U without spin–orbit coupling or phonons, as the bare bands' conductivity masses, averaged over each edge's carriers at 300 K", "program": "The DFT code and BoltzTraP2 26.3.1"}, "notes": ["A carrier's mass is the harmonic mean over directions.", "The distance to the next band is the least at one k-point, among the states within 0.1 eV of the edge.", "The moments are held in their order, which a real crystal may have lost at 300 K. Another order, even of nearly the same energy, can halve or double a heavy mass.", "Values are capped at 50 mₑ. A heavier mass is only rough, and the interpolation's noise can make it far too light.", "These masses can depend strongly on the U, and with the same U two codes differed by a quarter in one of our tests. Real carriers in such a crystal may hop as small polarons, which are left out.", "The remaining notes are on the crystal's structure and ground state.", "In our tests on oxides, the gap in r²SCAN with a U missed measured ones by 0.5 eV on average, and was about as often too wide as too narrow.", "r²SCAN+U can choose the wrong magnetic order, or give one to a crystal that really has none.", "With a U, an order of the d orbitals can distort a crystal far more than it really does."], "caution": "Some of these results are doubtful; see the notes after them.", "values": {"electron_mass_mₑ": 22, "electron_masses_by_direction_mₑ": {"at 17° from [11−1]": 15, "at 2° from [1−11]": 22, "at 13° from [011]": 43}, "electron_density_of_states_mass_mₑ": 15, "effective_density_of_conduction_states_at_300_K_per_cm3": 1.5e+21, "distance_to_the_next_conduction_band_of_its_spin_eV": 0.0, "hole_mass_mₑ": "over 50", "hole_masses_by_direction_mₑ": {"at 4° from [01−1]": 33, "at 8° from the normal to the bc plane": "over 50", "at 8° from [011]": "over 50"}, "hole_density_of_states_mass_mₑ": 18, "effective_density_of_valence_states_at_300_K_per_cm3": 1.9e+21, "distance_to_the_next_valence_band_of_its_spin_eV": 0.14}, "structure": {"cell": {"a": 6.116, "b": 6.424, "c": 7.066, "alpha": 72.53, "beta": 77.51, "gamma": 89.98}, "sites": [["Na", "2i", 0.0818, 0.3288, 0.1726], ["Na", "2i", 0.2527, 0.9999, 0.4991], ["Na", "2i", 0.4173, 0.6652, 0.8264], ["Ti", "2i", 0.0788, 0.8216, 0.1754], ["Ti", "2i", 0.4168, 0.1714, 0.8269], ["V", "2i", 0.242, 0.5007, 0.4986], ["O", "2i", 0.0077, 0.7458, 0.4677], ["O", "2i", 0.1506, 0.9446, 0.8585], ["O", "2i", 0.1564, 0.3878, 0.8226], ["O", "2i", 0.319, 0.615, 0.1739], ["O", "2i", 0.3306, 0.0539, 0.1401], ["O", "2i", 0.4923, 0.2668, 0.53]], "relaxed_in": "r²SCAN+U (U = 1.4 eV on Ti and 1 eV on V)", "starting_structure": "a calculated one from the Alexandria database"}, "ground_state": {"method": "r²SCAN+U", "program": "dft", "energy_above_hull_meV_per_atom": 0, "magnetic_order": "antiferromagnetic", "kind_of_order_is_decided_in_this_method": false}, "notes_on_the_results": {"notes": ["Holes: 33.2 mₑ at 4° from [01−1], 59 at 8° from the normal to the bc plane and 690 at 8° from [011], with a harmonic mean of 62. Their density-of-states mass, with all bands and valleys, is 17.8 mₑ. At the edge's own wavevector, the next band of its spin lies 0.22 eV lower. Among the states within 0.1 eV of the edge, that vertical distance falls to about 0.14 eV.", "The gap of these bands, 1.05 eV, is well under HSE06's, 1.79, but HSE06 can overstate the gaps of such compounds, so either may be the nearer.", "The magnetic cell is twice as large as the crystal's primitive cell. That folds the bands, so the next band can be the same one, brought from another wavevector.", "The remaining notes are on the crystal's structure and ground state.", "The crystal's relaxation began in space group C2/m with 12 atoms in the primitive cell, and didn't keep that symmetry.", "The lowest calculated mixture of competing phases rests on the fitted energy of V, with which that metal's compounds are usually off by 0.1 eV for each of its atoms, and seldom by over 0.3. Alloys and other metal-rich compounds of V are left out in r²SCAN+U, and one of them might lower the mixture.", "Against the structure on which the magnetic orders were first compared, the lowest one's relaxation shifts atoms by up to 0.08 Å."], "on_the_method": {"known_error": "We have no test on magnets or on bands as narrow as its electrons' and holes', whose masses depend strongly on the functional and the U, and whose real carriers often hop as small polarons."}}, "run_times": {"this_property": ["r²SCAN+U single point with band energies, 5 runs (48 atoms, 72 k-points, spin-polarised): from 49 s (bands at 1 k-point) to 7.3 min (bands at 156 k-points) on 16 vCPUs (Intel Xeon), summing to 21 min.", "BoltzTraP2, band interpolation and Boltzmann transport (48 atoms, 36 bands, 177 irreducible k-points): 6 s on 4 vCPUs (AMD EPYC).", "Together these used 5.7 vCPU-hours."]}}